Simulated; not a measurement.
{"material": "amorphous Si₆₉Ca₂₆Y₅ oxynitride with 64% N", "family": "silicate glasses and oxynitrides", "design": {"base": "Si", "second": "Ca", "second_percent": 26, "third": "Y", "third_percent": 5, "fourth": null, "fourth_percent": 0, "nitrogen": 64}, "nominal_atomic_percent": {"Ca": 11.31, "N": 36.16, "O": 20.34, "Si": 30.01, "Y": 2.17}, "method": "One cell of this glass, which learned potentials quenched from the melt and DFT then relaxed. One cell's values scatter about the glass's. Springs kept the hot anions from pairing. So fast a quench leaves more disorder than a real glass has, and the composition may really crystallise or unmix. VASP then calculated the cells in r²SCAN+rVV10 at one k-point, without spin. A cell counts as relaxed if no force is over 0.15 eV/Å. A learned potential proposes how the ions follow a strain or a field, and directions in which it slides are pinned. That can leave one cell's modulus a fifth too high. The moduli are Voigt's averages, an upper bound. Neighbours are counted within 1.32 times the cation's usual distance to its three nearest anions, and their means are over the cations. The mean bond length averages each kind of bond's median. The formation energy is from the elements' crystals and molecules, whose runs had their own cutoff and k-meshes, with no correction. The electrons' responses are plain r²SCAN's. The spectrum is of independent electrons on a finer mesh, with the empty bands raised by HSE06's shift. Tauc's line is fitted where α is 30,000 to 200,000 per cm, and no gap is given where it ends well below the cells' lowest transitions. The index is at 633 nm, from ε∞ in a finite field, with that spectrum's dispersion.", "check_against_measurements": {"summary": "Against measurements on dense films and bulk glasses of oxides and oxynitrides, this method's mean error, and its root-mean-square error in a change, were: density 1% low and 5% (45 cases); Young's modulus 18% low and 21% (29 cases); index 1% high and 3% (34 cases); dielectric constant κ 3% low and 37% (76 cases); Tauc gap 13% low and 23% (31 cases, and 1 with no value). Over amorphous materials of all sorts, they were 1% high and 2% for 50 bond lengths, and 1% high and 13% for 53 coordination numbers. No formation energy or thermal conductivity was compared.", "properties": {"density": {"bar": "met", "least_change_taken_as_resolved": "12%"}, "Young's modulus": {"bar": "missed, with an error in a change of 21% (23% among films), against a bar of 11% and 64% for predicting no change", "least_change_taken_as_resolved": "26%"}, "refractive index": {"bar": "missed, with an error in a change of 4.1% among films, against a bar of 3.5% and 19% for predicting no change", "least_change_taken_as_resolved": "7%"}, "dielectric constant κ": {"bar": "missed, with an error in a change of 37% (45% among films), against a bar of 15% and 90% for predicting no change", "least_change_taken_as_resolved": "45%"}, "Tauc gap": {"bar": "missed, with an error in a change of 23%, against a bar of 9% and 39% for predicting no change", "least_change_taken_as_resolved": "26%"}, "mean bond length": {"bar": "missed, with an error in a change of 2.7% among films, against a bar of 2% and 22% for predicting no change", "least_change_taken_as_resolved": "4%"}, "mean coordination number": {"bar": "missed, with an error in a change of 13% (15% among films), against a bar of 10% and 69% for predicting no change", "least_change_taken_as_resolved": "17%"}}}, "atoms_in_the_cell": {"Ca": 12, "N": 36, "O": 21, "Si": 30, "Y": 2}, "density_g_per_cm3": 3.023, "youngs_modulus_gpa": 155.145, "mean_coordination": 4.682, "mean_bond_length_angstrom": 2.019, "formation_energy_ev_per_atom": -1.943, "static_dielectric_constant": 9.302, "refractive_index": 1.9, "tauc_gap_ev": 4.376, "bulk_modulus_gpa": 108.784, "shear_modulus_gpa": 61.453, "electronic_dielectric_constant": 3.507, "hse06_gap_between_levels_at_gamma_ev": 3.502, "failures": [], "structure_from_the_learned_potential": {"cubic_cell_side_angstrom": 10.88, "positions_angstrom": {"Ca": [[8.265, 2.976, 3.072], [10.637, 7.537, 5.86], [3.779, 8.324, 6.688], [9.466, 2.579, 10.532], [1.223, 7.613, 0.362], [8.236, 1.293, 6.798], [9.338, 10.516, 3.959], [4.256, 1.973, 2.923], [3.372, 1.011, 9.002], [2.125, 5.728, 7.669], [6.213, 4.192, 0.507], [6.6, 9.649, 8.07]], "N": [[4.478, 5.773, 3.515], [8.701, 4.282, 6.852], [0.433, 9.43, 9.964], [7.16, 4.898, 4.44], [1.934, 5.728, 4.979], [4.982, 3.529, 7.409], [7.423, 0.651, 2.696], [6.839, 5.754, 7.411], [7.652, 6.9, 0.906], [7.543, 8.838, 3.582], [4.894, 5.359, 9.152], [4.304, 3.679, 4.806], [8.883, 5.678, 9.504], [10.762, 3.88, 8.787], [3.029, 10.137, 5.269], [8.137, 7.235, 5.551], [5.682, 8.057, 10.126], [3.099, 1.705, 6.822], [4.923, 10.277, 3.14], [5.715, 9.283, 5.753], [4.193, 6.065, 6.408], [0.743, 3.746, 0.445], [1.025, 1.569, 9.69], [7.375, 1.597, 10.844], [2.119, 5.992, 1.717], [10.477, 1.955, 7.063], [9.465, 0.352, 8.926], [2.635, 3.799, 9.063], [0.542, 4.003, 2.895], [10.272, 6.23, 1.253], [6.838, 9.708, 1.023], [4.985, 2.561, 10.043], [1.258, 10.68, 7.592], [3.569, 10.042, 0.414], [0.303, 3.66, 5.54], [1.104, 0.836, 4.879]], "O": [[3.821, 7.988, 2.169], [0.807, 6.355, 9.572], [2.284, 1.895, 1.823], [4.256, 9.761, 8.622], [10.214, 5.92, 4.275], [7.418, 3.439, 9.137], [8.414, 4.297, 1.027], [8.266, 8.909, 9.824], [4.677, 5.938, 0.826], [9.376, 1.748, 4.65], [5.11, 1.191, 5.202], [0.369, 9.185, 4.265], [5.902, 3.478, 2.593], [8.225, 9.988, 5.982], [2.219, 10.085, 2.645], [10.712, 5.739, 7.261], [10.629, 1.493, 1.654], [6.492, 0.984, 8.251], [3.329, 7.586, 9.987], [1.734, 8.024, 7.489], [10.137, 8.754, 7.907]], "Si": [[7.754, 5.593, 5.92], [5.244, 5.26, 7.412], [0.101, 0.942, 8.349], [9.672, 9.61, 9.292], [7.925, 4.781, 8.324], [3.66, 6.338, 2.131], [1.609, 10.186, 4.195], [3.545, 5.36, 4.966], [6.489, 2.038, 9.465], [10.493, 5.593, 8.901], [0.605, 4.879, 4.388], [2.165, 0.485, 6.266], [4.203, 9.041, 10.065], [4.675, 6.625, 10.223], [5.605, 4.493, 3.848], [8.865, 5.791, 0.416], [7.342, 8.755, 5.296], [4.363, 2.538, 6.126], [7.345, 0.442, 1.047], [1.226, 3.293, 9.727], [0.699, 5.141, 1.53], [4.762, 10.43, 4.928], [10.817, 2.007, 5.373], [4.264, 3.707, 9.036], [10.388, 3.823, 7.061], [3.722, 9.574, 2.061], [6.633, 9.956, 2.753], [0.874, 2.709, 1.841], [7.184, 8.279, 0.096], [0.871, 9.122, 8.253]], "Y": [[1.301, 0.189, 0.574], [8.471, 6.692, 3.204]]}}, "structure_relaxed_by_dft": {"cubic_cell_side_angstrom": 10.875, "positions_angstrom": {"Ca": [[8.262, 2.978, 3.074], [10.636, 7.534, 5.849], [3.794, 8.313, 6.707], [9.456, 2.601, 10.525], [1.244, 7.591, 0.344], [8.229, 1.314, 6.796], [9.338, 10.524, 3.967], [4.238, 1.973, 2.937], [3.376, 1.01, 8.999], [2.105, 5.694, 7.635], [6.214, 4.19, 0.524], [6.615, 9.666, 8.048]], "N": [[4.479, 5.774, 3.515], [8.686, 4.271, 6.853], [0.438, 9.417, 9.949], [7.162, 4.88, 4.44], [1.93, 5.724, 4.974], [4.98, 3.527, 7.415], [7.412, 0.661, 2.7], [6.831, 5.757, 7.403], [7.656, 6.911, 0.911], [7.553, 8.841, 3.585], [4.899, 5.355, 9.153], [4.309, 3.684, 4.817], [8.878, 5.672, 9.502], [10.765, 3.884, 8.77], [3.027, 10.125, 5.268], [8.142, 7.228, 5.553], [5.685, 8.053, 10.116], [3.094, 1.706, 6.813], [4.919, 10.27, 3.14], [5.718, 9.273, 5.749], [4.179, 6.06, 6.411], [0.731, 3.729, 0.443], [1.029, 1.566, 9.687], [7.384, 1.626, 10.85], [2.129, 5.967, 1.703], [10.485, 1.949, 7.063], [9.463, 0.353, 8.924], [2.635, 3.798, 9.06], [0.515, 4.0, 2.892], [10.286, 6.232, 1.234], [6.836, 9.713, 1.018], [4.979, 2.555, 10.052], [1.266, 10.665, 7.595], [3.574, 10.053, 0.407], [0.305, 3.66, 5.537], [1.105, 0.831, 4.876]], "O": [[3.807, 7.989, 2.155], [0.816, 6.357, 9.543], [2.268, 1.889, 1.843], [4.261, 9.762, 8.613], [10.203, 5.918, 4.275], [7.418, 3.443, 9.144], [8.412, 4.309, 1.035], [8.262, 8.898, 9.814], [4.686, 5.936, 0.831], [9.371, 1.755, 4.654], [5.111, 1.187, 5.21], [0.362, 9.179, 4.26], [5.888, 3.47, 2.591], [8.225, 9.995, 5.985], [2.218, 10.083, 2.642], [10.689, 5.741, 7.243], [10.598, 1.479, 1.658], [6.494, 0.991, 8.256], [3.328, 7.588, 9.983], [1.736, 8.004, 7.459], [10.134, 8.746, 7.894]], "Si": [[7.757, 5.584, 5.919], [5.241, 5.258, 7.41], [0.108, 0.933, 8.347], [9.666, 9.602, 9.281], [7.915, 4.784, 8.321], [3.665, 6.337, 2.129], [1.613, 10.175, 4.194], [3.545, 5.367, 4.965], [6.485, 2.043, 9.475], [10.481, 5.598, 8.887], [0.598, 4.877, 4.386], [2.163, 0.478, 6.268], [4.211, 9.043, 10.063], [4.682, 6.622, 10.22], [5.603, 4.487, 3.851], [8.865, 5.802, 0.412], [7.352, 8.747, 5.296], [4.365, 2.536, 6.13], [7.317, 0.464, 1.05], [1.226, 3.292, 9.717], [0.701, 5.13, 1.524], [4.763, 10.416, 4.927], [10.819, 2.006, 5.375], [4.26, 3.704, 9.045], [10.376, 3.818, 7.053], [3.724, 9.58, 2.05], [6.633, 9.95, 2.755], [0.856, 2.703, 1.845], [7.18, 8.285, 0.094], [0.878, 9.101, 8.242]], "Y": [[1.262, 0.182, 0.581], [8.461, 6.689, 3.195]]}}, "run_times": ["melt and quench on the learned potential PET-MAD-S 1.6 (with VASP's single points, to correct its pressure), 6 runs (99 to 103 atoms): 5,212 to 8,618 s each on 4 vCPUs (AMD EPYC).", "r²SCAN+rVV10 relaxation in VASP, 6 runs (99 to 103 atoms): 222 to 782 s each on 16 vCPUs (AMD EPYC, Intel Xeon).", "r²SCAN response to a field in VASP, 4 runs (99 to 101 atoms): 1,284 to 1,947 s each on 16 vCPUs (AMD EPYC).", "r²SCAN+rVV10 force constants in VASP, 4 runs (99 to 101 atoms): 500 to 549 s each on 16 vCPUs (AMD EPYC, Intel Xeon).", "r²SCAN+rVV10 elastic constants in VASP, 6 runs (99 to 103 atoms): 742 to 1,231 s each on 16 vCPUs (AMD EPYC, Intel Xeon).", "HSE06 levels in VASP, 4 runs (99 to 101 atoms): 105 to 295 s each on 16 vCPUs (AMD EPYC, Intel Xeon).", "r²SCAN optical spectrum in VASP, 4 runs (99 to 101 atoms): 428 to 712 s each on 16 vCPUs (AMD EPYC, Intel Xeon)."]}